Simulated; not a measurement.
{"property": "hyperfine couplings of a paramagnetic defect, as ESR and ENDOR would see them", "host": "α-quartz SiO₂", "formula": "SiO2", "defect": "Se on a site of O", "symbol": "Se_O", "charge": -1, "spin_S": "1/2", "method": "Every coupling is calculated by DFT, and not measured, in the plane-wave PAW program VASP 6.6.1 (a patched build), with the tensors as in Szász, Hornos, Marsman and Gali (Phys. Rev. B 88, 075202). Each is under its method's name: the screened hybrid HSE06; DD-PBE0, an unscreened hybrid with a share of 1/ε∞ = 0.417 of exact exchange (with ε∞ from r²SCAN in our DFT code); the meta-GGA r²SCAN; or the GGA PBEsol. With less exact exchange a trapped carrier tends to spread further. The cell has 144 sites, on r²SCAN's lattice from our DFT code, with the Γ point alone, a cutoff of 400 eV and the PAW files O, Se_GW and Si_GW. The starting structure and the spin came from an earlier search over sites, shapes and spins, in r²SCAN and HSE06 in our DFT code. HSE06 relaxed it at that spin, aiming at forces under 0.05 eV/Å. Each method was then made self-consistent at that one structure and spin, from HSE06's orbitals. The contact term includes VASP's perturbative term for the core's polarisation at O, which VASP finds with a GGA's potential in every method. It leaves out the frozen core's polarisation at Se and Si. The calculation is scalar-relativistic, with no spin–orbit coupling, and so has no g shift and no orbital term. It has no vibrations either. Nuclear spins, moments and abundances are from EasySpin's table, after Stone (IAEA INDC(NDS)-0658 and 0650).", "lab_check": "For nuclei other than transition-metal guests' own, the method passed its check against 73 measured couplings of 45 centres: HSE06's median error in a coupling's size was 7%, with 65 within 30%. DD-PBE0's was 7%, r²SCAN's 10% and PBEsol's 19%. HSE06's median error in 16 measured quadrupole couplings' sizes was 8%, and 58 of 71 centres had the point group of their source's model. Signs weren't checked, and many of the measured values were read from abstracts or from others' tables. Another 8 measured centres have no finished calculation.", "known_error": "In tests in HSE06 on a few centres, the largest coupling of the atom with the most spin changed by up to 7% in a cell twice as large (5 centres, in SiC, AlN, Si₃N₄ and HfO₂), by up to 3% with a higher cutoff and finer grids (9 centres), and by under 1% when relaxed further (10). In the first two of those tests, weaker couplings changed by up to 11% and 6%. All of those were at the Γ point. For five more centres in smaller cells of InGaZnO₄, In₂O₃ and ZnO, three of them at a mean-value point, the higher cutoff and finer grids changed none by over 4%. In narrower gaps the spin reaches further, and the errors are larger: for Se⁺ in Si, in PBEsol, 512 sites on a mesh changed the nearest Si's coupling by about 20%, and a weaker one by over a factor of two. Each PAW file was tested on a few small radicals or free ions, against all-electron X2C in PySCF in the same functional, with the coupling's operator by our own code. Each isotope below has VASP's error in a for the worst test with s-like spin, and for the worst with pure p or d spin, whose a comes from polarisation alone, where there was such a test. Those errors are percentages of the all-electron HSE06 value, and a positive one lies on the side away from zero. With p or d spin, much of r²SCAN's and PBEsol's difference from HSE06 in a is this error in the core's treatment, so b and the atoms' spins compare the functionals more fairly. The field gradients weren't tested in that way. Quadrupole couplings of B, Zn, Ga, Ge and In may be somewhat off. Searching 47 defects again, with three times the random moves, found a state that was over 0.1 eV lower at 5 of their 154 stable charges (3%), all in oxides.", "definitions": "Couplings are for H = S·A·I, with the state's whole spin S, and include the sign of the isotope's magnetic moment. The isotropic part a is the contact term. The axial part b is half of the dipolar principal value of largest size, so an axial tensor has a + 2b along its axis and a − b across it. At g = 2, 28.0 MHz splits a line by 1 mT. Vzz is the electric field gradient's principal value of largest size, and η is |Vxx − Vyy|/|Vzz|. In the methods other than HSE06, b and Vzz are from the principal values whose axes lie nearest to HSE06's. An atom's spin is the net spin, in electrons, of all the space that is nearer to it than to any other atom, so a vacancy's is shared among its neighbours. The parts by angular momentum are those within its PAW sphere, which misses much of a diffuse orbital and can take in some of a neighbour's. Places are in Å from the defect's middle. They and the axes are in the Cartesian frame of the primitive cell below. A small v is a vacancy.", "notes": ["In the search this charge was never the lowest, at any Fermi level in the gap, so it would be seen only out of equilibrium, as after light or irradiation."], "structure_in_HSE06": {"in_words": "One Se lies 0.93 Å from a 2-fold site of O, with 2 Si at 2.15 to 2.43 Å.", "atoms_as_element_x_y_z_spin": ["Se 0.00 0.00 0.00 0.23", "Si -1.78 -1.14 -0.40 0.01", "Si 0.90 -1.62 1.58 0.47", "O -2.78 -0.05 -1.07 0.01", "O 0.87 -3.01 2.54 0.12"]}, "spin_on_all_atoms_by_element": {"HSE06": {"O": 0.27, "Se": 0.23, "Si": 0.5}, "DD-PBE0": {"O": 0.26, "Se": 0.23, "Si": 0.51}, "r²SCAN": {"O": 0.28, "Se": 0.22, "Si": 0.5}, "PBEsol": {"O": 0.32, "Se": 0.21, "Si": 0.47}}, "isotopes": {"⁷⁷Se": {"I": "1/2", "γ/2π_MHz/T": 8.157, "natural_abundance_percent": 7.63, "tests_on_radicals": {"with s-like spin": {"all_electron_a_in_HSE06_MHz": 1098, "VASP's_error_percent": {"HSE06": 2, "r²SCAN": -3, "PBEsol": 5}}, "with pure p spin": {"all_electron_a_in_HSE06_MHz": -26.3, "VASP's_error_percent": {"HSE06": 36, "r²SCAN": 220, "PBEsol": -86}}, "VASP's_error_in_b_in_HSE06_percent": 2}}, "²⁹Si": {"I": "1/2", "γ/2π_MHz/T": -8.465, "natural_abundance_percent": 4.6832, "tests_on_radicals": {"with s-like spin": {"all_electron_a_in_HSE06_MHz": -416, "VASP's_error_percent": {"HSE06": 1, "r²SCAN": -5, "PBEsol": 2}}, "with pure p spin": {"all_electron_a_in_HSE06_MHz": -145, "VASP's_error_percent": {"HSE06": 3, "r²SCAN": -15, "PBEsol": 8}}, "VASP's_error_in_b_in_HSE06_percent": -1}}, "¹⁷O": {"I": "5/2", "γ/2π_MHz/T": -5.774, "Q_barn": -0.0256, "natural_abundance_percent": 0.038, "tests_on_radicals": {"with s-like spin": {"all_electron_a_in_HSE06_MHz": -275, "VASP's_error_percent": {"HSE06": 3, "r²SCAN": 15, "PBEsol": 6}}, "with pure p spin": {"all_electron_a_in_HSE06_MHz": -58.8, "VASP's_error_percent": {"HSE06": 5, "r²SCAN": 69, "PBEsol": 19}}, "VASP's_error_in_b_in_HSE06_percent": 2}}}, "about_the_shells": "No symmetry was imposed on the runs. The approximate point group has those of the crystal's operations that keep the nearby atoms within 0.07 Å (0.2 Å in a flexible network, if its bonds match), and the main spins and their couplings within 15%, in HSE06 or on a mesh if one was run. Spins and tensors are averaged over it, since the supercell and its k-point often have less symmetry than the defect. Where they split like nuclei by more than that, the group found is too low. A shell is the nuclei of one element that lie about as far from the defect's middle and whose principal values match within about 5% of the largest, by symmetry or by chance. Its values are their mean, and its place, neighbours and axis are those of one of them. Only the defect's own atoms, those with the most spin and the most strongly coupled are given, and none that lies nearly as close to the defect's image in the next cell. The values are for one frozen structure, whose spin can be gathered on fewer atoms than ESR finds. A real centre that hops or tunnels between like distortions shows their average, and one on another of the host's sites may differ.", "approximate_point_group": "C1", "shells": [{"nucleus": "⁷⁷Se", "count": 1, "role": "the defect's own", "place_Å": "0.00 0.00 0.00", "from_the_nearest_atom_with_the_most_spin_Å": 2.43, "neighbours": "2 Si at 2.15 to 2.43 Å", "spin_on_each_atom": {"HSE06": 0.231, "DD-PBE0": 0.234, "r²SCAN": 0.22, "PBEsol": 0.213}, "spin_in_its_sphere_in_HSE06": {"s": 0.009, "p": 0.141, "d": 0.006}, "isotropic_a_MHz": {"HSE06": 217, "DD-PBE0": 229, "r²SCAN": 243, "PBEsol": 218}, "axial_b_MHz": {"HSE06": 125, "DD-PBE0": 128, "r²SCAN": 119, "PBEsol": 113}, "principal_values_in_HSE06_MHz": [467, 94.2, 88.5], "axis_of_b_in_HSE06": "-0.29 0.76 -0.59"}, {"nucleus": "²⁹Si", "count": 1, "role": "the one with the most spin in HSE06", "place_Å": "0.90 -1.62 1.58", "neighbours": "3 O at 1.67 to 1.69 Å and 1 Se at 2.43 Å", "spin_on_each_atom": {"HSE06": 0.47, "DD-PBE0": 0.483, "r²SCAN": 0.469, "PBEsol": 0.417}, "spin_in_its_sphere_in_HSE06": {"s": 0.111, "p": 0.102, "d": 0.018}, "isotropic_a_MHz": {"HSE06": -1056, "DD-PBE0": -1091, "r²SCAN": -1054, "PBEsol": -939}, "axial_b_MHz": {"HSE06": -38.3, "DD-PBE0": -40.7, "r²SCAN": -38.5, "PBEsol": -31.5}, "principal_values_in_HSE06_MHz": [-1133, -1023, -1013], "axis_of_b_in_HSE06": "0.85 0.29 0.45"}, {"nucleus": "¹⁷O", "count": 1, "place_Å": "0.87 -3.01 2.54", "from_the_nearest_atom_with_the_most_spin_Å": 1.69, "neighbours": "2 Si at 1.60 to 1.69 Å", "spin_on_each_atom": {"HSE06": 0.117, "DD-PBE0": 0.118, "r²SCAN": 0.118, "PBEsol": 0.113}, "spin_in_its_sphere_in_HSE06": {"s": 0.011, "p": 0.077}, "isotropic_a_MHz": {"HSE06": -103, "DD-PBE0": -105, "r²SCAN": -108, "PBEsol": -99.9}, "core's_part_of_a_in_HSE06_MHz": 12.6, "axial_b_MHz": {"HSE06": -17.5, "DD-PBE0": -17.9, "r²SCAN": -17.9, "PBEsol": -15.9}, "principal_values_in_HSE06_MHz": [-138, -86.8, -84.8], "axis_of_b_in_HSE06": "0.55 -0.45 0.70", "quadrupole_coupling_eQVzz/h_MHz": {"HSE06": -4.19, "DD-PBE0": -4.28, "r²SCAN": -3.93, "PBEsol": -3.93}, "η_in_HSE06": 0.73}, {"nucleus": "¹⁷O", "count": 1, "place_Å": "1.07 -0.48 2.78", "from_the_nearest_atom_with_the_most_spin_Å": 1.67, "neighbours": "2 Si at 1.58 to 1.67 Å", "spin_on_each_atom": {"HSE06": 0.013, "DD-PBE0": 0.013, "r²SCAN": 0.013, "PBEsol": 0.014}, "spin_in_its_sphere_in_HSE06": {"s": 0.002, "p": 0.005}, "isotropic_a_MHz": {"HSE06": -22.5, "DD-PBE0": -20.3, "r²SCAN": -24.1, "PBEsol": -27.7}, "core's_part_of_a_in_HSE06_MHz": 0.38, "axial_b_MHz": {"HSE06": -1.59, "DD-PBE0": -1.63, "r²SCAN": -1.6, "PBEsol": -1.41}, "principal_values_in_HSE06_MHz": [-25.7, -21.1, -20.8], "axis_of_b_in_HSE06": "0.56 0.79 0.24", "quadrupole_coupling_eQVzz/h_MHz": {"HSE06": -5.47, "DD-PBE0": -5.56, "r²SCAN": -5.27, "PBEsol": -5.2}, "η_in_HSE06": 0.31}, {"nucleus": "¹⁷O", "count": 1, "place_Å": "2.44 -1.68 0.95", "from_the_nearest_atom_with_the_most_spin_Å": 1.67, "neighbours": "2 Si at 1.59 to 1.67 Å", "spin_on_each_atom": {"HSE06": 0.017, "DD-PBE0": 0.017, "r²SCAN": 0.017, "PBEsol": 0.018}, "spin_in_its_sphere_in_HSE06": {"s": 0.002, "p": 0.008}, "isotropic_a_MHz": {"HSE06": -18.6, "DD-PBE0": -17.0, "r²SCAN": -20.3, "PBEsol": -22.5}, "core's_part_of_a_in_HSE06_MHz": 1.21, "axial_b_MHz": {"HSE06": -2.44, "DD-PBE0": -2.52, "r²SCAN": -2.39, "PBEsol": -2.11}, "principal_values_in_HSE06_MHz": [-23.5, -16.4, -15.9], "axis_of_b_in_HSE06": "0.83 0.56 0.03", "quadrupole_coupling_eQVzz/h_MHz": {"HSE06": -5.18, "DD-PBE0": -5.28, "r²SCAN": -4.95, "PBEsol": -4.92}, "η_in_HSE06": 0.26}, {"nucleus": "¹⁷O", "count": 1, "place_Å": "1.22 2.23 -1.55", "from_the_nearest_atom_with_the_most_spin_Å": 4.97, "neighbours": "2 Si at 1.61 to 1.62 Å", "spin_on_each_atom": {"HSE06": 0.017, "DD-PBE0": 0.016, "r²SCAN": 0.018, "PBEsol": 0.019}, "spin_in_its_sphere_in_HSE06": {"s": 0.001, "p": 0.005}, "isotropic_a_MHz": {"HSE06": -12.8, "DD-PBE0": -11.2, "r²SCAN": -15.0, "PBEsol": -18.7}, "core's_part_of_a_in_HSE06_MHz": 0.66, "axial_b_MHz": {"HSE06": -1.21, "DD-PBE0": -1.2, "r²SCAN": -1.28, "PBEsol": -1.18}, "principal_values_in_HSE06_MHz": [-15.2, -11.6, -11.5], "axis_of_b_in_HSE06": "0.64 0.66 -0.39", "quadrupole_coupling_eQVzz/h_MHz": {"HSE06": -5.83, "DD-PBE0": -5.93, "r²SCAN": -5.6, "PBEsol": -5.49}, "η_in_HSE06": 0.26}, {"nucleus": "¹⁷O", "count": 1, "place_Å": "0.43 -3.97 -0.94", "from_the_nearest_atom_with_the_most_spin_Å": 3.47, "neighbours": "2 Si at 1.60 to 1.61 Å", "spin_on_each_atom": {"HSE06": 0.022, "DD-PBE0": 0.022, "r²SCAN": 0.022, "PBEsol": 0.023}, "spin_in_its_sphere_in_HSE06": {"s": 0.001, "p": 0.003}, "isotropic_a_MHz": {"HSE06": -11.2, "DD-PBE0": -10.1, "r²SCAN": -13.6, "PBEsol": -15.7}, "core's_part_of_a_in_HSE06_MHz": 0.32, "axial_b_MHz": {"HSE06": -0.86, "DD-PBE0": -0.89, "r²SCAN": -0.96, "PBEsol": -0.68}, "principal_values_in_HSE06_MHz": [-12.9, -10.3, -10.3], "axis_of_b_in_HSE06": "-0.10 0.63 0.77", "quadrupole_coupling_eQVzz/h_MHz": {"HSE06": -5.39, "DD-PBE0": -5.48, "r²SCAN": -5.14, "PBEsol": -5.1}, "η_in_HSE06": 0.2}, {"nucleus": "¹⁷O", "count": 1, "place_Å": "0.23 -4.10 4.76", "from_the_nearest_atom_with_the_most_spin_Å": 4.09, "neighbours": "2 Si at 1.60 to 1.62 Å", "spin_on_each_atom": {"HSE06": 0.005, "DD-PBE0": 0.004, "r²SCAN": 0.005, "PBEsol": 0.007}, "spin_in_its_sphere_in_HSE06": {"s": 0.001, "p": 0.002}, "isotropic_a_MHz": {"HSE06": -7.16, "DD-PBE0": -5.68, "r²SCAN": -8.87, "PBEsol": -12.1}, "core's_part_of_a_in_HSE06_MHz": 0.24, "axial_b_MHz": {"HSE06": -0.57, "DD-PBE0": -0.54, "r²SCAN": -0.61, "PBEsol": -0.6}, "principal_values_in_HSE06_MHz": [-8.31, -6.65, -6.52], "axis_of_b_in_HSE06": "-0.40 -0.35 0.85", "quadrupole_coupling_eQVzz/h_MHz": {"HSE06": -5.03, "DD-PBE0": -5.12, "r²SCAN": -4.78, "PBEsol": -4.77}, "η_in_HSE06": 0.39}], "agreement_between_methods": {"about": "Each is against HSE06. The overlap is 1 − Σ|s − s′|/Σ(|s| + |s′|) over all atoms, and is 1 where their spins are the same. The counts and the mean are over the shells above that have a principal value of 5 MHz or more in HSE06, and the mean is of the changes' sizes, in the principal value whose axis lies nearest to that of HSE06's largest.", "DD-PBE0": {"overlap_of_the_atoms'_spins": 0.98, "shells_with_the_same_sign_of_a": "8 of 8", "same_strongest_shell": true, "mean_change_in_the_largest_principal_value_percent": 8}, "r²SCAN": {"overlap_of_the_atoms'_spins": 0.98, "shells_with_the_same_sign_of_a": "8 of 8", "same_strongest_shell": true, "mean_change_in_the_largest_principal_value_percent": 10}, "PBEsol": {"overlap_of_the_atoms'_spins": 0.92, "shells_with_the_same_sign_of_a": "8 of 8", "same_strongest_shell": true, "mean_change_in_the_largest_principal_value_percent": 23}}, "host_crystal": {"space_group": "P3_221", "primitive_cell_Å": ["4.9192 0.0000 0.0000", "-2.4596 4.2602 0.0000", "0.0000 0.0000 5.4160"], "supercell_matrix": [[-2, 1, 0], [-2, -3, 0], [2, 1, 2]], "nearest_image_Å": 13}, "run_times": ["a rough start in PBEsol or PBEsol+U, an HSE06 relaxation, and the couplings in HSE06 and then in the three other methods, in VASP (144 atoms): 4,305 s on 16 vCPUs (AMD EPYC)."]}